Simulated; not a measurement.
{"formula": "CaAl2SiO6", "space_group": "Cc", "property": "Pockels effect", "method": {"name": "r²SCAN perturbation theory for χ⁽²⁾, the Raman tensors, the Born charges and the vibrations at Γ, in a clamped cell at 0 K and at low optical frequency", "program": "The DFT code, with our own scripts for combining those by Veithen, Gonze and Ghosez's formula", "known_error": "In our tests on ten bulk crystals with gaps over 1.5 eV in r²SCAN, a main entry was typically 16% from the measured one and 0.6 to 1.3 times it, but three or four times off against films of AlN and GaN, and other entries were rougher."}, "notes": ["r is in Voigt's notation, with x along a, y along b and z normal to both. Symmetry gives the entries that aren't listed, and all change sign in the inverted crystal.", "Each largest value is over all polarisations of the light and directions of the field. The field's sense, which isn't given, is the one that makes r positive, and its parts' signs follow that.", "A field E changes the refractive index n by −n³rE/2.", "The electrons' and the ions' parts are given for the six largest entries only.", "The remaining notes are on the crystal's structure and ground state.", "The gap in r²SCAN is typically 20 to 30% too narrow, by our tests."], "caution": "The crystal's structure or ground state is in some doubt; see the notes after the results.", "values": {"largest_r_pm_per_V": 1.58, "largest_n3r_pm_per_V": 8.12, "largest_n3r_over_the_permittivity_along_the_field_pm_per_V": 0.95, "of_the_largest_r": {"light_polarised": "at θ = 78° from z and φ = 0° from x", "field": "at θ = 75° from z and φ = 0° from x", "electrons_part_pm_per_V": 0.39, "ions_part_pm_per_V": 1.19, "clamped_permittivity_along_the_field": 8.59, "vibrations_that_give_most": [{"frequency_cm-1": 187, "part_pm_per_V": 0.3, "kinetic_energy": "54% on O, 22% on Al and 18% on Ca"}, {"frequency_cm-1": 175, "part_pm_per_V": 0.25, "kinetic_energy": "65% on O, 17% on Ca and 10% on Al"}, {"frequency_cm-1": 154, "part_pm_per_V": 0.2, "kinetic_energy": "45% on O, 27% on Ca, 16% on Si and 12% on Al"}]}, "r_pm_per_V": {"r11": -1.44, "r13": -0.48, "r51": -0.34, "r62": 0.31, "r23": 0.23, "r31": -0.21, "r21": -0.15, "r33": 0.1, "r42": 0.09, "r53": 0.08}, "electrons_parts_pm_per_V": {"r11": -0.3, "r13": -0.19, "r51": -0.18, "r62": 0.07, "r23": 0.07, "r31": 0.04}, "ions_parts_pm_per_V": {"r11": -1.14, "r13": -0.29, "r51": -0.17, "r62": 0.24, "r23": 0.17, "r31": -0.25}, "refractive_indices_for_light_polarised": {"at θ = 69° from z and φ = 180° from x": 1.715, "along b": 1.728, "at θ = 21° from z and φ = 0° from x": 1.748}}, "measured": ["Measured on CaAl2SiO6 (clinopyroxene, C2/c): refractive index 1.71 (at 589 nm, least principal value)."], "structure": {"cell": {"a": 9.631, "b": 8.631, "c": 5.268, "beta": 105.91}, "sites": [["Ca", "4a", 0, 0.1866, 0], ["Al", "4a", 0.0081, 0.4107, 0.5208], ["Al", "4a", 0.2972, 0.402, 0.9695], ["Si", "4a", 0.2223, 0.0963, 0.5418], ["O", "4a", 0.1065, 0.4266, 0.8833], ["O", "4a", 0.1402, 0.2576, 0.4626], ["O", "4a", 0.1626, 0.0111, 0.7714], ["O", "4a", 0.3737, 0.4742, 0.7329], ["O", "4a", 0.3719, 0.2226, 0.0802], ["O", "4a", 0.3973, 0.0898, 0.634]], "relaxed_in": "r²SCAN", "starting_structure": "a calculated one from the Materials Project"}, "ground_state": {"method": "r²SCAN", "program": "dft", "energy_above_hull_meV_per_atom": 56, "magnetic_order": "none"}, "notes_on_the_results": {"notes": ["The electrons' response keeps r²SCAN's own gap, which is about 5.6 eV on its k-mesh, though a mesh can miss the band edges. The cell is clamped, as above its acoustic resonances, so the part that a piezoelectric strain adds is left out.", "The product n³r is largest for about the same light and field as r.", "The ratio of n³r to the clamped permittivity along the field is largest for about the same light and field as r.", "The remaining notes are on the crystal's structure and ground state.", "Another structure of this formula, one from the Materials Project in space group C2, lies 36 meV per atom below the crystal."]}, "run_times": {"this_property": ["r²SCAN DFPT Raman tensors and χ⁽²⁾ with their ground state (20 atoms, 3×3×3 k-mesh, 4×4×4 k-mesh for the density and further k-points of its own for the field's response): 48 s on 16 vCPUs (AMD EPYC).", "r²SCAN DFPT Γ-point phonons, permittivity and Born charges with their ground state (20 atoms, 45 k-points, further k-points of its own for the field's response): 30 s on 16 vCPUs (AMD EPYC).", "Together these used 21 vCPU-minutes."]}}